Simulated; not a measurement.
{"material": "amorphous SiO₂/largely crystalline HfO₂ with an oxide layer of 75% Li and 25% Pr", "family": "dipole layers between amorphous silica and largely crystalline hafnia", "design": {"dopant": "Pr", "codopant": "Li", "share": 75}, "added_cations_1e14_per_cm2": {"Li": 5.44, "Pr": 1.81}, "method": "Learned potentials made this structure. NEP89 quenched the two films, and PET-MAD relaxed them, and then, with every mass set to 25 u, melted the middle of the stack at 5000 K, held it at 3200 K for 4.5 ps, cooled it to 1400 K in 9 ps and then to 100 K, and relaxed it. r²SCAN in our DFT code at 500 eV (PAW, Γ point, dipole correction) then relaxed it for up to 12 steps, towards 0.12 eV/Å. Atoms tagged 0 stayed where the potentials put them, and those tagged 2 moved as one body. The undoped stacks' and crystalline oxides' values were calculated beforehand in our DFT code, with the same PAW files. A threshold shift is the vacuum step of a blank, which is the same stack with a layer of HfO₂, less this stack's. The learned potential is poor for open 4f shells, so it melted La in place of Pr, and only the DFT relaxation tells the two apart. There Pr is trivalent, with its 4f electrons held in the core, so their levels are left out of the gap.", "check_against_measurements": "This method missed its check: for six elements, differences between mean shifts were 0.32 V off, where 0.25 was allowed and predicting no change gives 0.44. That supports a large change's direction, and not its size. The other quantities are unchecked. No measured shift was compared for Li. No measured shift was compared for Pr.", "limits": "There is no silicon channel, gate metal or fixed charge, and the layer was put at the interface by hand. The potentials have no explicit long-range electrostatics. PET-MAD's energies favour large dipoles more than r²SCAN's do, so it probably exaggerates differences between layers. The slab's free faces can set its gap. The melt's height is fixed by an assumed volume for each oxide, which the added thickness mostly repeats.", "note": "This is one small glass. Its step scatters from glass to glass by 0.6 to 1.2 V, depending on the layer, so only the mean of many is a prediction. A state's shares are as our DFT code divides it among the atoms, and another division would give other shares.", "caution": "Some of these results are doubtful; see the notes after them.", "zero_of_the_shifts": "The blank only adds HfO₂ to HfO₂, which should shift nothing, yet its vacuum step lies 0.26 ± 0.05 V from that of the stack with no layer, for an unknown cause. So the zero of these shifts is unsure by about that much, and those from the blank were mostly more negative than the measured ones.", "threshold_shift_of_all_cells_V": {"mean": -0.906, "standard_error": 0.068, "cells": 128, "mean_from_the_stack_with_no_layer": -0.641}, "r2SCAN": {"vacuum_step_hafnia_less_silica_eV": -0.337, "slab_gap_eV": 4.119, "highest_filled_state_shares": {"Si": 0.01, "O": 0.95, "Hf": 0.04, "Li": 0.0, "Pr": 0.0}, "lowest_empty_state_shares": {"Si": 0.03, "O": 0.44, "Hf": 0.49, "Li": 0.02, "Pr": 0.02}, "threshold_shift_V": -1.279, "largest_force_left_eV_per_angstrom": 0.036, "dopants": {"Li": {"effective_coordination_number": 3.01, "oxygen_bond_angstrom": 1.93, "share_of_its_oxygens_on_Si": 0.69, "share_of_its_oxygens_on_Hf": 0.44}, "Pr": {"effective_coordination_number": 5.54, "oxygen_bond_angstrom": 2.397, "share_of_its_oxygens_on_Si": 0.33, "share_of_its_oxygens_on_Hf": 0.75}}, "Si_O_Si_bridges": 42, "oxygens_on_one_Si": 12, "O_O_bonds": 0}, "structure_from_the_learned_potentials": {"cell_angstrom": [10.5, 10.5, 28.0], "elements": "Si O Si O O O O O O Si O O O O Si Si O Si O Si O O O O Si O Si Si O O Si O O Si Si Si O O O Si O Si O O O Si Si Si Si O O O O O O O O O O O Si Si O O Si O O Si O O O O Hf O O O O O O O O O O O Hf Hf Hf O Hf O O O O O Hf Hf O O Hf O Hf O O O Hf O O O O Hf Hf O O Hf O O O O Hf Hf O O Hf Hf O O Hf O O Hf O O O Hf Hf O O O Hf O Hf O Hf O Li Li Pr O O Li Li O Pr O Li Li O O", "tags": "11101010110010101110000110000110000010011010110111100110111000100001110011112122211211121222111221212222121122212221211121121112211112211221222211111111111111", "positions_angstrom": [[5.11, 9.593, 11.682], [10.346, 0.798, 10.443], [0.067, 2.908, 15.367], [9.895, 1.526, 6.35], [5.957, 2.738, 12.47], [2.95, 8.216, 5.628], [3.843, 9.452, 12.684], [3.954, 6.67, 9.053], [8.432, 1.798, 12.06], [8.973, 0.486, 11.249], [7.539, 0.433, 5.582], [5.524, 9.154, 5.553], [1.676, 7.326, 12.11], [8.316, 4.594, 7.994], [7.956, 8.677, 12.845], [4.426, 3.384, 8.876], [3.513, 1.775, 12.916], [7.245, 4.482, 9.205], [1.548, 2.689, 10.745], [0.412, 2.685, 6.893], [1.203, 8.597, 7.539], [1.874, 0.763, 8.518], [1.94, 2.366, 6.477], [7.554, 5.752, 10.178], [8.501, 5.719, 11.562], [10.326, 4.081, 6.328], [7.068, 9.426, 6.023], [8.041, 10.284, 8.623], [0.317, 2.795, 8.522], [5.066, 8.64, 10.375], [0.736, 5.784, 15.975], [9.375, 7.399, 7.574], [2.1, 6.208, 7.122], [9.219, 7.242, 5.956], [4.06, 9.236, 6.283], [2.875, 1.327, 7.328], [3.633, 4.349, 14.381], [3.12, 4.274, 8.548], [8.546, 5.795, 5.631], [7.426, 3.072, 11.828], [6.521, 9.26, 12.386], [1.636, 7.568, 6.35], [8.345, 7.218, 12.229], [5.764, 4.244, 8.523], [7.424, 3.197, 10.203], [4.661, 2.016, 11.761], [8.265, 1.59, 6.459], [3.964, 8.266, 9.274], [1.404, 7.507, 10.565], [4.343, 3.018, 10.492], [7.871, 10.348, 10.218], [0.289, 7.352, 5.423], [3.415, 0.221, 6.284], [9.974, 5.167, 11.383], [2.511, 8.554, 9.925], [9.588, 9.929, 8.287], [7.714, 4.539, 12.485], [5.131, 0.617, 11.128], [9.133, 9.826, 12.425], [7.849, 1.303, 8.037], [10.303, 8.498, 8.337], [2.657, 5.803, 8.597], [1.555, 6.021, 9.761], [7.112, 9.356, 7.655], [8.732, 4.411, 6.45], [4.313, 8.902, 7.834], [8.168, 8.371, 5.422], [0.965, 1.708, 9.615], [0.496, 2.165, 13.98], [0.007, 8.077, 9.906], [4.19, 2.051, 7.973], [7.878, 3.098, 5.957], [5.953, 7.178, 18.402], [6.006, 4.083, 16.487], [2.195, 5.855, 16.766], [0.811, 0.416, 18.69], [0.762, 4.216, 22.577], [6.186, 8.653, 16.946], [4.264, 4.216, 22.577], [0.764, 9.465, 22.578], [9.516, 1.806, 20.568], [4.351, 8.43, 18.728], [0.419, 6.943, 14.958], [7.764, 9.464, 22.577], [9.662, 1.957, 18.397], [3.108, 0.051, 14.334], [7.964, 4.64, 16.654], [4.265, 9.464, 22.577], [2.271, 2.014, 18.321], [6.015, 9.782, 20.758], [6.012, 1.808, 20.568], [9.515, 9.781, 20.757], [7.948, 0.668, 18.974], [8.169, 3.228, 18.122], [4.051, 4.764, 16.25], [2.513, 8.314, 22.148], [4.261, 7.024, 22.515], [3.595, 3.297, 17.561], [9.515, 3.065, 22.15], [0.742, 3.078, 18.96], [4.264, 5.649, 21.047], [7.766, 4.215, 22.578], [7.766, 7.023, 22.518], [4.266, 1.774, 22.524], [0.76, 10.044, 16.765], [2.514, 4.533, 20.759], [0.681, 2.105, 16.653], [9.329, 0.521, 16.748], [9.515, 4.529, 20.755], [6.014, 3.064, 22.151], [9.515, 8.313, 22.149], [9.887, 5.648, 16.948], [0.764, 7.023, 22.522], [4.266, 0.402, 21.052], [2.508, 7.06, 20.564], [7.768, 8.358, 18.804], [0.765, 1.774, 22.523], [4.863, 6.606, 16.566], [5.978, 7.612, 15.097], [2.669, 7.095, 18.44], [2.516, 1.812, 20.569], [1.25, 9.881, 14.624], [9.403, 7.081, 18.461], [2.514, 3.066, 22.152], [4.299, 5.841, 18.923], [4.014, 0.768, 18.837], [4.354, 9.886, 17.29], [6.016, 4.532, 20.759], [6.015, 7.057, 20.566], [7.792, 9.901, 17.467], [2.187, 8.757, 17.392], [0.79, 6.492, 18.979], [9.77, 8.578, 17.13], [7.766, 0.399, 21.05], [0.764, 5.651, 21.048], [7.46, 6.388, 15.787], [7.834, 8.6, 14.445], [7.764, 1.773, 22.52], [0.766, 0.402, 21.051], [2.84, 0.636, 16.387], [7.766, 5.648, 21.048], [9.518, 7.057, 20.566], [6.014, 8.314, 22.148], [2.515, 9.785, 20.76], [5.316, 4.896, 13.45], [3.55, 7.493, 12.868], [1.835, 3.74, 12.872], [5.117, 6.74, 13.627], [7.699, 5.824, 18.638], [10.284, 0.412, 13.838], [0.35, 4.414, 9.958], [9.024, 3.351, 15.513], [5.877, 2.45, 18.298], [4.376, 9.336, 15.234], [0.901, 8.02, 13.64], [9.098, 7.432, 15.374], [0.891, 4.338, 15.17], [6.066, 0.56, 17.052]]}, "structure_after_r2SCAN": {"cell_angstrom": [10.5, 10.5, 28.0], "elements": "Si O Si O O O O O O Si O O O O Si Si O Si O Si O O O O Si O Si Si O O Si O O Si Si Si O O O Si O Si O O O Si Si Si Si O O O O O O O O O O O Si Si O O Si O O Si O O O O Hf O O O O O O O O O O O Hf Hf Hf O Hf O O O O O Hf Hf O O Hf O Hf O O O Hf O O O O Hf Hf O O Hf O O O O Hf Hf O O Hf Hf O O Hf O O Hf O O O Hf Hf O O O Hf O Hf O Hf O Li Li Pr O O Li Li O Pr O Li Li O O", "tags": "11101010110010101110000110000110000010011010110111100110111000100001110011112122211211121222111221212222121122212221211121121112211112211221222211111111111111", "positions_angstrom": [[5.214, 9.588, 11.553], [10.384, 0.81, 10.416], [0.14, 2.739, 15.006], [9.895, 1.526, 6.35], [6.029, 2.722, 12.428], [2.95, 8.216, 5.628], [3.876, 9.425, 12.423], [3.954, 6.67, 9.053], [8.497, 1.829, 12.024], [9.015, 0.518, 11.218], [7.539, 0.433, 5.582], [5.524, 9.154, 5.553], [1.766, 7.256, 12.035], [8.316, 4.594, 7.994], [8.032, 8.712, 12.789], [4.426, 3.384, 8.876], [3.6, 1.689, 12.792], [7.237, 4.499, 9.196], [1.644, 2.696, 10.638], [0.412, 2.685, 6.893], [1.203, 8.597, 7.539], [1.874, 0.763, 8.518], [1.94, 2.366, 6.477], [7.482, 5.792, 10.15], [8.486, 5.753, 11.493], [10.326, 4.081, 6.328], [7.068, 9.426, 6.023], [8.041, 10.284, 8.623], [0.317, 2.795, 8.522], [5.198, 8.631, 10.255], [0.826, 5.604, 15.645], [9.375, 7.399, 7.574], [2.1, 6.208, 7.122], [9.219, 7.242, 5.956], [4.06, 9.236, 6.283], [2.875, 1.327, 7.328], [3.8, 4.255, 14.09], [3.12, 4.274, 8.548], [8.546, 5.795, 5.631], [7.492, 3.092, 11.8], [6.575, 9.269, 12.362], [1.636, 7.568, 6.35], [8.388, 7.253, 12.164], [5.764, 4.244, 8.523], [7.466, 3.217, 10.177], [4.767, 1.981, 11.692], [8.265, 1.59, 6.459], [3.999, 8.258, 9.264], [1.433, 7.506, 10.522], [4.388, 3.028, 10.484], [7.895, 10.367, 10.215], [0.289, 7.352, 5.423], [3.415, 0.221, 6.284], [9.933, 5.19, 11.236], [2.549, 8.563, 9.905], [9.588, 9.929, 8.287], [7.726, 4.573, 12.442], [5.281, 0.622, 11.011], [9.195, 9.844, 12.366], [7.849, 1.303, 8.037], [10.303, 8.498, 8.337], [2.657, 5.803, 8.597], [1.53, 6.027, 9.714], [7.112, 9.356, 7.655], [8.732, 4.411, 6.45], [4.313, 8.902, 7.834], [8.168, 8.371, 5.422], [0.987, 1.706, 9.589], [0.633, 1.997, 13.65], [0.03, 8.101, 9.902], [4.19, 2.051, 7.973], [7.878, 3.098, 5.957], [6.055, 6.976, 18.017], [6.102, 3.903, 16.148], [2.287, 5.651, 16.409], [0.896, 0.224, 18.313], [0.861, 3.995, 22.156], [6.22, 8.474, 16.605], [4.362, 3.995, 22.156], [0.862, 9.244, 22.157], [9.614, 1.586, 20.147], [4.445, 8.212, 18.382], [0.51, 6.777, 14.652], [7.862, 9.243, 22.156], [9.757, 1.768, 17.997], [3.149, -0.041, 14.091], [8.042, 4.45, 16.264], [4.363, 9.244, 22.156], [2.374, 1.826, 17.96], [6.113, 9.561, 20.337], [6.111, 1.588, 20.147], [9.613, 9.561, 20.336], [8.037, 0.452, 18.52], [8.268, 3.032, 17.711], [4.168, 4.582, 15.975], [2.612, 8.093, 21.727], [4.359, 6.804, 22.094], [3.73, 3.073, 17.233], [9.613, 2.844, 21.729], [0.834, 2.888, 18.585], [4.363, 5.429, 20.626], [7.864, 3.994, 22.157], [7.865, 6.802, 22.097], [4.364, 1.554, 22.103], [0.841, 9.816, 16.437], [2.612, 4.313, 20.338], [0.745, 1.964, 16.302], [9.444, 0.316, 16.292], [9.613, 4.308, 20.334], [6.113, 2.844, 21.73], [9.613, 8.093, 21.728], [9.96, 5.444, 16.576], [0.862, 6.802, 22.1], [4.364, 0.182, 20.631], [2.607, 6.839, 20.143], [7.861, 8.162, 18.359], [0.863, 1.553, 22.102], [4.944, 6.44, 16.169], [6.034, 7.473, 14.761], [2.768, 6.9, 18.055], [2.614, 1.591, 20.148], [1.312, 9.731, 14.341], [9.489, 6.879, 18.072], [2.612, 2.846, 21.731], [4.392, 5.615, 18.482], [4.155, 0.562, 18.46], [4.433, 9.673, 16.954], [6.114, 4.311, 20.338], [6.113, 6.837, 20.145], [7.881, 9.701, 16.989], [2.328, 8.565, 17.009], [0.884, 6.308, 18.562], [9.905, 8.367, 16.766], [7.864, 0.179, 20.629], [0.862, 5.431, 20.627], [7.53, 6.208, 15.374], [7.939, 8.62, 14.388], [7.863, 1.552, 22.099], [0.864, 0.181, 20.63], [2.908, 0.496, 16.095], [7.865, 5.428, 20.627], [9.616, 6.836, 20.145], [6.112, 8.094, 21.726], [2.614, 9.565, 20.339], [5.471, 4.833, 13.182], [3.622, 7.455, 12.658], [2.001, 3.676, 12.707], [5.228, 6.676, 13.226], [7.784, 5.618, 18.228], [10.339, 0.282, 13.726], [0.325, 4.406, 9.877], [9.092, 3.172, 15.088], [6.002, 2.19, 17.874], [4.401, 9.163, 14.904], [1.019, 7.987, 13.508], [9.186, 7.228, 15.054], [0.965, 4.172, 14.828], [6.158, 0.363, 16.57]]}, "notes_on_the_results": {"known_limit": "Where our DFT code holds a lanthanide's 4f shell in the core, it uses pslibrary's PAW files with an added f projector. That projector was set by agreement with VASP, so a repeat in VASP isn't wholly independent. "}, "run_times": ["melt and quench of 2 cells with the learned potential PET-MAD, 64 runs (158 atoms): 2,025 to 6,160 s each on 4 vCPUs (AMD EPYC, Intel Xeon).", "r²SCAN relaxation in our DFT code, 128 runs (158 atoms): 114 to 981 s each on 16 vCPUs (AMD EPYC, Intel Xeon).", "HSE06 single point in our DFT code, 4 runs (158 atoms): 711 to 928 s each on 16 vCPUs (Intel Xeon)."]}